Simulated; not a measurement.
{"formula": "Ba(N3)2", "space_group": "P2_1/m", "property": "the electronic and static permittivities, Born charges and optical vibrations at Γ", "method": {"name": "the dielectric response, starting from the crystal as relaxed in r²SCAN+D3", "program": "our DFT code", "run_in": "r²SCAN+D3", "as_run": ["Our DFT code calculated the response to a field and the vibrations at Γ by perturbation theory in r²SCAN+D3, for the relaxed crystal."], "by_quantity": ["birefringence: r²SCAN+D3, of the electrons alone, at long wavelengths; in size", "refractive index: r²SCAN+D3, of the electrons alone, at long wavelengths"], "in_general": "Perturbation theory gives the electronic permittivity and, except in most magnets, the Born charges. Where it can't take the ground state's functional, another stands in. Harmonic vibrations give the ions' part. Against measurements, r²SCAN's electronic permittivity was typically 5% off (HSE06's 2%), at worst 31% high or 66% low, and the top frequency 3%. Across 120 crystals, r²SCAN's static permittivity was typically 4% off below 20, and 21% above. Our DFT code gives the electrons' response and force constants. A repeat uses VASP. Our own scripts take slopes where runs give only forces or Berry phases, impose symmetry and sum rules, find the modes, and apply Gonze and Lee's formulas."}, "notes": ["Our DFT code calculated the response to a field and the vibrations at Γ by perturbation theory in r²SCAN+D3, for the relaxed crystal."], "structure": {"cell": {"a": 5.436, "b": 4.362, "c": 9.599, "beta": 99.34}, "sites": [["Ba", "2e", 0.1715, 0.25, 0.2171], ["N", "2e", 0.1385, 0.25, 0.9035], ["N", "2e", 0.3513, 0.25, 0.8927], ["N", "2e", 0.5627, 0.25, 0.8847], ["N", "2e", 0.708, 0.25, 0.3331], ["N", "2e", 0.7416, 0.25, 0.4569], ["N", "2e", 0.7747, 0.25, 0.581]], "relaxed_in": "r²SCAN+D3", "starting_structure": "a measured one from the Crystallography Open Database"}, "values": {"electronic_permittivity": 2.96, "static_permittivity": 6.8, "refractive_index": 1.72, "birefringence": 0.313, "lowest_optical_vibration_at_Γ_in_cm⁻¹": 43, "highest_vibration_at_Γ_without_the_longitudinal_shift_in_cm⁻¹": 2200, "highest_vibration_at_Γ_with_the_longitudinal_shift_in_cm⁻¹": 2243}, "notes_on_the_results": {"notes": ["Electronic permittivity ε∞, with the ions held: 2.37 along b, and from 3.08 to 3.43 in the plane of a and c, with a mean of 2.96. Well below the gap and above the vibrations, the mean gives a refractive index of 1.720, and the birefringence is 0.313.", "Born charges in e, as means over directions, with their range over an element's sites: Ba +2.87, N −1.55 to +1.35.", "Static permittivity, with the ions free and the cell held: 5.17 along b, and from 7.22 to 7.98 in the plane of a and c, with a mean of 6.79. Of the 3.83 that the ions add to the mean, 1.16 comes from the vibration at 147 cm⁻¹ (kinetic energy 71% N and 29% Ba), 1.15 from that at 124 cm⁻¹ (66% N and 34% Ba) and 0.45 from that at 120 cm⁻¹ (82% N and 18% Ba). The lowest vibration that adds 0.1 or more is at 104 cm⁻¹ (95% N), and adds 0.14. The polar vibrations' mean frequency, weighted by what each adds and taken over inverse squares, is 139 cm⁻¹.", "Optical vibrations at Γ, without the longitudinal shift, run from 43 to 2200 cm⁻¹, and number 39. The lowest one's kinetic energy is 72% Ba and 28% N, and the highest one's 100% N. With the field that a long polar wave brings, the highest frequency in any direction is 2243 cm⁻¹."]}, "run_times": {"this_calculation": ["Our DFT code, r²SCAN+D3 DFPT Γ-point phonons, permittivity and Born charges with their ground state (14 atoms, 48 k-points): 3.9 min on 16 vCPUs (Intel Xeon)."]}}